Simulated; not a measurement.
{"formula": "MgNiGe", "space_group": "Pnma", "property": "relaxed structure and formation energy", "method": {"name": "r²SCAN", "program": "dft", "known_error": "On alloys and other crystals with few anions or none in our tests, it missed measured formation enthalpies by 0.05 eV per atom and volumes by 1.5% on average."}, "notes": ["A learned potential took the relaxation's first steps, and DFT finished it. No distortion of lower symmetry was looked for, except any that an order of spins or orbitals brings, so the crystal may be unstable against one.", "The hull is built from a list of measured and predicted phases of these elements, in the same method. Most of those were relaxed by a learned potential and then loosely by DFT, which in a few left the potential's cell as it was.", "In our tests the cohesive energies of 22 transition metals missed by 0.4 eV per atom on average, and a compound carries its elements' errors in proportion.", "The states at the Fermi level are averaged over about 0.1 eV.", "The formation energy is relative to hcp Mg, ferromagnetic fcc Ni and diamond Ge."], "values": {"formation_energy_eV_per_atom": -0.363, "energy_above_hull_meV_per_atom": 0, "cohesive_energy_eV_per_atom": 3.78, "band_gap_eV": 0.0, "states_at_fermi_level_per_eV_per_atom": 0.39, "unenhanced_sommerfeld_coefficient_mJ_per_K2_per_mol_of_atoms": 0.92, "density_g_per_cm3": 5.76, "volume_Å3_per_atom": 14.95, "magnetic_order": "none", "dimensions_of_bonding": 3, "is_polar": false, "nearest_neighbours_Å": {"Ni–Ge": 2.37, "Mg–Ni": 2.73}, "neighbours": {"Mg": "6 Ni at 2.73 to 3.16 Å, 5 Ge (4 at 2.78 and 1 at 2.83 Å) and 4 Mg (2 at 3.29 and 2 at 3.33 Å) [1 more Ge at 3.24 Å]", "Ni": "4 Ge (2 at 2.37, 1 at 2.38 and 1 at 2.42 Å), 6 Mg at 2.73 to 3.16 Å and 2 Ni at 2.93 Å", "Ge": "4 Ni (2 at 2.37, 1 at 2.38 and 1 at 2.42 Å) and 5 Mg (4 at 2.78 and 1 at 2.83 Å) [1 more Mg at 3.24 Å]"}, "shortest_distances_of_other_pairs_Å": {"Ge–Ge": 3.7}, "lowest_mixture_of_other_formulas": [{"formula": "Mg4Ni7Ge6", "space_group": "Im-3m", "share_of_atoms": 0.63, "formation_energy_eV_per_atom": -0.354, "structure_is_by_analogy": true}, {"formula": "Mg2Ge", "space_group": "Fm-3m", "share_of_atoms": 0.236, "formation_energy_eV_per_atom": -0.351, "structure_is_from": "the Materials Project"}, {"formula": "Mg6Ni16Ge7", "space_group": "Fm-3m", "share_of_atoms": 0.134, "formation_energy_eV_per_atom": -0.357, "structure_is_from": "the Materials Project"}], "energy_above_that_mixture_meV_per_atom": -9}, "measured": ["Measured at an unlisted temperature: a = 6.474 Å, b = 4.072 Å and c = 6.943 Å (Hlukhyy et al., Inorganic Chemistry, 2013; COD 4335168). The relaxed volume is 2.0% smaller. In the measured cell, the relaxed fractional coordinates put every atom within 0.02 Å of its measured place.", "Measured: volume 15.25 Å³/atom (293 K, diffraction)."], "structure": {"cell": {"a": 6.448, "b": 4.039, "c": 6.888}, "sites": [["Mg", "4c", 0.0031, 0.25, 0.1884], ["Ni", "4c", 0.3462, 0.25, 0.9442], ["Ge", "4c", 0.2096, 0.25, 0.6178]], "relaxed_in": "r²SCAN", "before_relaxation": {"source": "a measured one from the Crystallography Open Database", "space_group": "Pnma", "cell": {"a": 6.474, "b": 4.072, "c": 6.943}, "sites": [["Mg", "4c", 0.0019, 0.25, 0.1876], ["Ni", "4c", 0.346, 0.25, 0.9459], ["Ge", "4c", 0.2104, 0.25, 0.6186]]}}, "notes_on_the_results": {"notes": ["Another structure of this formula, one built by analogy with a form of MgCoGe, in space group P4/nmm, lies 28 meV per atom above the crystal.", "The relaxed crystal is itself among the listed phases, one from the Materials Project, and the Materials Project or the COD lists a sample in its space group.", "No lower state came from starting with parallel or opposed spins."]}, "run_times": {"relaxation_and_ground_state": ["r²SCAN single point, 11 runs (12 atoms): from 16 s (180 k-points, light settings) to 3.9 min (200 k-points, spin-polarised, light settings) on 4 vCPUs, summing to 14 min.", "r²SCAN single point, 2 runs (24 atoms, spin-polarised, light settings): 22 s (90 k-points) and 27 s (96 k-points) on 16 vCPUs (AMD EPYC).", "r²SCAN relaxation (12 atoms, 224 k-points, 7 steps): 87 s on 4 vCPUs (AMD EPYC).", "r²SCAN single point with band energies (12 atoms, 240 k-points, bands at 238 k-points): 77 s on 4 vCPUs (Intel Xeon 6975P-C).", "Together these used 82 vCPU-minutes."]}}